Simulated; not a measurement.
{"formula": "KCaAsO4", "space_group": "Cmcm", "property": "band gap", "method": {"name": "HSE06, without phonons or spin–orbit coupling, but for the values that name the coupling", "program": "dft", "known_error": "In our tests on crystals other than halides to which it gave 4 to 6 eV, HSE06 missed 14 measured band gaps by 0.4 eV on average, nearly always too narrow, and 28 edges of absorption by as much, either way."}, "caution": "The crystal's structure or ground state is in some doubt; see the notes after the results.", "values": {"band_gap_eV": 5.76, "gap_type": "direct", "valence_top_at": "Γ", "conduction_bottom_at": "Γ", "least_direct_gap_eV": 5.76, "band_gap_with_spin_orbit_eV": 5.76}, "structure": {"cell": {"a": 5.773, "b": 9.569, "c": 7.594}, "sites": [["K", "4c", 0, 0.3158, 0.25], ["Ca", "4a", 0, 0, 0], ["As", "4c", 0, 0.6638, 0.25], ["O", "8f", 0, 0.2313, 0.5734], ["O", "8g", 0.24, 0.5583, 0.25]], "relaxed_in": "r²SCAN", "starting_structure": "a calculated one from the Open Quantum Materials Database"}, "ground_state": {"method": "r²SCAN", "program": "dft", "energy_above_hull_meV_per_atom": 8, "band_gap_eV": 4.6, "magnetic_order": "none"}, "notes_on_the_results": {"notes": ["Spin–orbit coupling doesn't change the gap in r²SCAN on this structure, and so is taken not to change HSE06's.", "The remaining notes are on the crystal's structure and ground state.", "The crystal lies 8 meV per atom above another structure of this formula, one built by analogy with a form of NaCaAsO₄, in space group Pnma."]}, "run_times": {"this_property": ["HSE06 single point with band energies (14 atoms, 36 k-points, bands at 4 k-points): 13 s on 16 vCPUs (Intel Xeon).", "r²SCAN+SOC single point with band energies (14 atoms, 48 k-points, with a search for the band edges over many further k-points): 9 s on 16 vCPUs (Intel Xeon).", "Together these used 5.9 vCPU-minutes.", "Of these, the runs added for a study of the band edges with spin–orbit coupling (methods run: r²SCAN+SOC) used 2.4 vCPU-minutes.", "A calculation may also rest on runs that weren't added for it."]}}